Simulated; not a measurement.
{"formula": "PdGa2", "space_group": "Fm-3m", "property": "optical response and colour of a metal", "method": {"name": "r²SCAN", "program": "dft", "known_error": "In our tests on 21 metals, its reflectance near 633 nm missed the measured one by 4 percentage points in the median, but by 19 to 28 in copper, TiN and AuAl₂, and in an earlier test by 38 in VN."}, "notes": ["The spectrum is that of independent particles, without local fields or spin–orbit coupling. The free electrons' damping isn't calculated, but taken as 0.1 eV. The transitions between bands are smeared by 0.1 eV, and their lifetimes, which would smooth peaks and dips, are left out.", "A reflectance is a flat surface's at normal incidence, and the colour is that of its mirror reflection in daylight. They and ε are means over polarisations. The film is free-standing and has that mean ε, and the sunlight is AM1.5G. The sphere is far smaller than the wavelength, and a value for a range is a mean over photon energy. The dip is the lowest clear local minimum from 390 to 750 nm, and its place is only rough.", "The lowest plasmon is taken as the first energy at which ε₁ rises through zero with an ε₂ under 2, or under 5 if that zero is sharp. The strongest peak of energy loss can lie far higher. Over 8 eV ε₁ often grazes zero, so the plasmon can be many eV wide, and another zero could have counted. Its energy hasn't been tested against measurement."], "caution": "The crystal's structure or ground state is in some doubt; see the notes after the results.", "structure": {"cell": {"a": 5.92}, "sites": [["Pd", "4a", 0, 0, 0], ["Ga", "8c", 0.25, 0.25, 0.25]], "relaxed_in": "r²SCAN", "starting_structure": "a calculated one, made by putting other elements into a structure from the Materials Project or the Crystallography Open Database and relaxing it with the learned potential PET-OMat"}, "values": {"unscreened_plasma_energy_of_free_electrons_eV": 8.67, "lowest_plasmon_eV": 14.48, "interband_onset_eV": null, "reflectance_percent": {"450 nm": 48, "550 nm": 64, "633 nm": 79, "650 nm": 81}, "permittivity_at_633_nm": {"ε1": -14, "ε2": 7.5}, "dip_in_reflectance": {"wavelength_nm": 470, "reflectance_percent": 47}, "interband_ε2": {"0.5 eV": 30, "0.75 eV": 23, "1 eV": 22, "1.25 eV": 13, "1.5 eV": 8.1, "2 eV": 6.5, "3 eV": 16, "5 eV": 3.8}, "plasmonic_quality_−ε1/ε2_at_633_nm": 1.8, "colour_CIELAB": {"L*": 84, "a*": 7, "b*": 15, "C*": 16}, "sunlight_absorbed_by_an_opaque_piece_percent": 22, "daylight_through_a_10_nm_film_percent": 41, "absorption_of_a_small_sphere_in_water_um2_per_um3": {"400 to 700 nm": 21, "700 to 1350 nm": 1.7}, "mean_interband_ε2_from_800_to_2500_nm": 19}, "ground_state": {"method": "r²SCAN", "program": "dft", "energy_above_hull_meV_per_atom": 20, "magnetic_order": "none"}, "notes_on_the_results": {"notes": ["With the transitions between bands, the lowest plasmon lies at 14.48 eV, where the mean ε₁ rises through zero and ε₂, with the free electrons' part, is 0.73.", "Up to 8 eV, the mean ε₂ of the transitions between bands has local peaks of 16 at 3.0 eV and 5.1 at 5.6 eV. It is already over 1 at 0.3 eV, the lowest energy that is looked at, so no onset is given. A clear window, in which it stays under 1 just above the plasmon, is looked for only where the plasmon lies under 5 eV.", "Between 0.5 and 5 eV, a small sphere of it in water absorbs with its most prominent peak at 4.59 eV, where its cross-section for each volume is 124 μm² per μm³ and ε is −2.8 + 3.8i. The sphere's plasmon needs ε₁ near −3.5 and a small ε₂.", "The remaining notes are on the crystal's structure and ground state.", "Learned potentials relaxed some other structures of this formula and put them higher, and DFT didn't calculate them, so one may still be lower."]}, "run_times": {"this_property": ["r²SCAN single point with independent-particle optics (3 atoms, 11×11×11 k-mesh, 45 bands, k·p interpolation between the k-points): 18 s on 4 vCPUs (AMD EPYC)."]}}